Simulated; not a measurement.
{"formula": "Ti6RuSi2", "space_group": "P-62m", "property": "magnetic moments under pressure", "method": {"name": "r²SCAN, from cells of slightly less and more volume with the shape and atoms relaxed, at 0 K", "program": "dft", "known_error": "In our tests of r²SCAN on three strongly magnetic metals, the net moment's fall with pressure was within 12% of the measured one in two of them, but three times too small in YFe₂, and in 29 crystals whose d ln m/d ln V was 1 or more, another meta-GGA found no magnetic order in half, and typically differed by a factor of two in the rest."}, "caution": "The crystal's structure or ground state is in some doubt; see the notes after the results.", "values": {"log_moment_slope_with_log_volume": 11.5, "hydrostatic_bulk_modulus_GPa": 143}, "structure": {"cell": {"a": 7.25, "c": 3.097}, "sites": [["Ti", "3f", 0.4054, 0, 0], ["Ti", "3g", 0.7321, 0, 0.5], ["Ru", "1a", 0, 0, 0], ["Si", "2d", "1/3", "2/3", 0.5]], "relaxed_in": "r²SCAN", "starting_structure": "a guess, made by putting other elements into a structure that a learned potential had relaxed, and scaling its cell"}, "ground_state": {"method": "r²SCAN", "program": "dft", "energy_above_hull_meV_per_atom": 109, "magnetic_order": "antiferromagnetic", "kind_of_order_is_decided_in_this_method": false}, "notes_on_the_results": {"notes": ["With 2% less and more volume (steps of 0.02 in ln V), and the shape and atoms relaxed, in the same magnetic order, the pressure changes by +3.00 and −2.74 GPa, which is a bulk modulus of 143 GPa. Each 1% of volume changes a by 0.28% and c by 0.43%.", "The integral of the spin density's size, which is 0.18 μB per atom, changes by −23.58% when squeezed and by +22.28% when stretched, so d ln m/d ln V is 11.46.", "The remaining notes are on the crystal's structure and ground state.", "The magnetic order is undecided, since the lowest states are too close to rank with confidence. DFT often gives a metal weak moments that the real one lacks, so this one's may not be real."]}, "run_times": {"this_property": ["r²SCAN relaxation in a fixed cell, 8 runs (18 atoms, 392 k-points, spin-polarised): from 76 s (2 steps) to 4.5 min (4 steps) on 16 vCPUs, summing to 18 min."]}}